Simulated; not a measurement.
{"material": "amorphous SiO₂/largely crystalline HfO₂ with an oxide layer of 75% Al and 25% Sc", "family": "dipole layers between amorphous silica and largely crystalline hafnia", "design": {"dopant": "Sc", "codopant": "Al", "share": 75}, "added_cations_1e14_per_cm2": {"Al": 5.44, "Sc": 1.81}, "method": "Learned potentials made this structure. NEP89 quenched the two films, and PET-MAD relaxed them, and then, with every mass set to 25 u, melted the middle of the stack at 5000 K, held it at 3200 K for 4.5 ps, cooled it to 1400 K in 9 ps and then to 100 K, and relaxed it. r²SCAN at 500 eV (PAW, Γ point, dipole correction) then relaxed it for up to 12 steps, towards 0.12 eV/Å. Atoms tagged 0 stayed where the potentials put them, and those tagged 2 moved as one body. The undoped stacks' and crystalline oxides' values were calculated beforehand in the DFT code, with the same PAW files. A threshold shift is the vacuum step of a blank, which is the same stack with a layer of HfO₂, less this stack's.", "check_against_measurements": "This method missed its check: for six elements, differences between mean shifts were 0.32 V off, where 0.25 was allowed and predicting no change gives 0.44. That supports a large change's direction, and not its size. The other quantities are unchecked. Measured with Al alone, in other stacks: +40 mV for each 10¹⁴/cm² (Suarez-Segovia et al., IEEE Electron Device Letters), and +0.12 V for 0.56 nm of its oxide (Zheng et al., IEEE Transactions on Electron Devices, 2022). Measured with Sc alone, in other stacks: −0.05 V for a whole film of its oxide, with fixed charge taken out (Adachi et al., ECS Transactions 11(4), 157, 2007).", "limits": "There is no silicon channel, gate metal or fixed charge, and the layer was put at the interface by hand. The potentials have no explicit long-range electrostatics. PET-MAD's energies favour large dipoles more than r²SCAN's do, so it probably exaggerates differences between layers. The slab's free faces can set its gap. The melt's height is fixed by an assumed volume for each oxide, which the added thickness mostly repeats.", "note": "This is one small glass. Its step scatters from glass to glass by 0.6 to 1.2 V, depending on the layer, so only the mean of many is a prediction. A state's shares are as the DFT code divides it among the atoms, and another division would give other shares.", "zero_of_the_shifts": "The blank only adds HfO₂ to HfO₂, which should shift nothing, yet its vacuum step lies 0.26 ± 0.05 V from that of the stack with no layer, for an unknown cause. So the zero of these shifts is unsure by about that much, and those from the blank were mostly more negative than the measured ones.", "threshold_shift_of_all_cells_V": {"mean": 0.098, "standard_error": 0.076, "cells": 128, "mean_from_the_stack_with_no_layer": 0.363}, "r2SCAN": {"vacuum_step_hafnia_less_silica_eV": -1.398, "slab_gap_eV": 4.134, "highest_filled_state_shares": {"O": 0.95, "Si": 0.0, "Hf": 0.05, "Sc": 0.0, "Al": 0.0}, "lowest_empty_state_shares": {"O": 0.38, "Si": 0.0, "Hf": 0.41, "Sc": 0.19, "Al": 0.02}, "threshold_shift_V": -0.103, "largest_force_left_eV_per_angstrom": 0.104, "dopants": {"Al": {"effective_coordination_number": 4.52, "oxygen_bond_angstrom": 1.83, "share_of_its_oxygens_on_Si": 0.3, "share_of_its_oxygens_on_Hf": 0.74}, "Sc": {"effective_coordination_number": 4.65, "oxygen_bond_angstrom": 2.075, "share_of_its_oxygens_on_Si": 0.27, "share_of_its_oxygens_on_Hf": 0.73}}, "Si_O_Si_bridges": 43, "oxygens_on_one_Si": 10, "O_O_bonds": 0}, "structure_from_the_learned_potentials": {"cell_angstrom": [10.5, 10.5, 28.0], "elements": "O Si O O O O Si O O O Si O O O Si O O Si O Si O Si O O O Si O Si Si O Si Si O O O O Si O O O O O Si O O O O O Si Si Si Si O O O O O O O O Si O O Si Si Si O O Si O Si O O Hf O Hf Hf Hf Hf O Hf O Hf Hf O O Hf O Hf O Hf O Hf O O Hf O O O Hf O Hf O O O O O O O O O O Hf O O O O O O O O O O O Hf Hf Hf O Hf O O Hf O O O O Hf O Hf O Hf O O O Sc Sc Al Al O O O O Al Al O O O O O O Al O O Al", "tags": "01010000100110100100010101110100001000111101111011010101101111101001001111221122122112121211222211111221222112212122211112221221111212111222212111111111111111111111", "positions_angstrom": [[2.121, 7.28, 5.036], [6.324, 8.65, 9.726], [10.264, 1.556, 7.771], [7.436, 5.251, 13.528], [2.691, 8.242, 7.526], [8.355, 8.876, 6.591], [4.831, 10.38, 5.92], [0.05, 10.174, 5.81], [6.713, 0.68, 12.696], [6.27, 8.581, 8.159], [0.687, 0.964, 6.547], [1.331, 9.14, 11.765], [1.571, 2.63, 9.594], [10.127, 7.461, 5.407], [0.954, 7.703, 11.221], [0.096, 8.623, 7.823], [5.405, 4.219, 6.186], [5.052, 6.025, 9.987], [1.073, 3.748, 7.376], [0.381, 2.865, 8.53], [3.674, 9.359, 5.341], [8.989, 2.632, 10.763], [3.021, 3.514, 5.513], [7.824, 8.164, 10.086], [0.8, 4.905, 5.052], [6.502, 6.28, 12.717], [7.455, 7.566, 12.521], [3.812, 1.028, 11.19], [0.868, 6.426, 5.62], [6.009, 5.611, 11.279], [1.425, 3.586, 5.801], [3.498, 0.993, 8.142], [4.831, 1.484, 5.446], [4.603, 10.494, 7.512], [6.096, 10.104, 10.336], [6.742, 6.724, 6.429], [9.913, 8.779, 6.361], [4.023, 2.496, 7.744], [3.346, 0.6, 9.698], [1.476, 4.222, 11.703], [5.395, 6.746, 13.838], [8.21, 3.506, 11.872], [6.857, 8.356, 6.673], [3.545, 5.014, 13.072], [1.749, 6.584, 12.162], [9.588, 3.391, 9.426], [3.56, 5.468, 10.381], [1.055, 6.288, 7.239], [2.738, 5.319, 11.755], [8.036, 3.773, 13.467], [1.317, 7.613, 8.129], [8.551, 8.233, 11.527], [0.813, 2.128, 5.398], [9.89, 7.307, 11.414], [2.126, 0.716, 7.29], [4.023, 10.341, 12.281], [2.603, 1.898, 11.855], [6.137, 9.443, 5.677], [7.876, 1.523, 10.373], [1.427, 7.385, 9.708], [3.975, 10.154, 13.903], [10.369, 2.115, 11.498], [2.401, 4.269, 17.125], [5.452, 5.758, 6.799], [6.553, 0.939, 11.126], [3.242, 7.932, 6.008], [4.287, 6.706, 6.192], [5.113, 7.642, 10.145], [4.372, 2.923, 6.201], [5.309, 5.519, 8.406], [1.361, 2.663, 11.199], [0.406, 0.62, 13.715], [7.946, 9.389, 14.771], [6.773, 0.588, 14.639], [2.712, 3.309, 20.943], [4.463, 4.724, 21.429], [9.246, 8.026, 15.658], [0.858, 0.345, 17.665], [4.462, 9.971, 21.442], [6.217, 5.836, 21.148], [8.124, 5.57, 17.547], [9.711, 3.306, 20.947], [0.962, 4.721, 21.429], [0.959, 5.779, 16.812], [4.528, 4.003, 15.327], [2.712, 0.584, 21.146], [9.921, 3.22, 18.746], [4.461, 8.597, 22.914], [10.375, 2.076, 15.102], [7.958, 3.348, 22.901], [3.016, 2.672, 15.609], [9.874, 4.455, 17.116], [9.713, 2.055, 22.53], [2.712, 8.557, 20.959], [4.459, 3.352, 22.899], [0.964, 9.969, 21.442], [7.931, 9.696, 19.286], [8.312, 4.43, 19.217], [0.89, 9.349, 19.274], [9.453, 8.469, 18.889], [5.199, 1.871, 11.014], [7.964, 4.721, 21.432], [0.962, 6.155, 22.959], [6.792, 4.39, 16.854], [4.463, 0.912, 22.959], [6.21, 3.311, 20.945], [6.21, 8.559, 20.959], [1.099, 1.823, 19.014], [5.819, 9.103, 16.965], [0.963, 0.911, 22.96], [0.965, 3.35, 22.899], [9.838, 6.995, 17.518], [2.713, 7.302, 22.538], [4.911, 10.227, 19.228], [7.968, 6.155, 22.962], [9.712, 0.578, 21.151], [6.215, 0.584, 21.148], [10.267, 6.285, 15.146], [1.573, 1.232, 16.036], [4.63, 6.694, 16.139], [0.966, 4.446, 19.279], [9.714, 5.834, 21.144], [9.711, 8.555, 20.957], [4.462, 6.156, 22.958], [4.574, 0.219, 17.392], [7.961, 9.969, 21.444], [6.213, 2.059, 22.529], [9.529, 3.757, 14.12], [2.693, 3.262, 18.884], [4.326, 7.645, 18.957], [1.447, 3.377, 14.6], [2.713, 2.06, 22.528], [7.678, 7.158, 18.825], [2.711, 5.836, 21.143], [6.932, 2.881, 14.3], [9.864, 9.476, 17.103], [6.179, 8.508, 18.89], [7.963, 0.91, 22.964], [9.714, 7.302, 22.538], [0.963, 8.597, 22.914], [6.214, 7.304, 22.54], [3.641, 2.037, 17.543], [7.958, 8.596, 22.915], [2.697, 9.311, 14.318], [3.893, 6.029, 17.864], [0.823, 5.185, 13.844], [5.862, 7.85, 15.476], [1.249, 9.585, 13.448], [2.764, 9.798, 17.669], [8.698, 1.149, 14.52], [4.189, 4.585, 19.235], [10.348, 8.754, 14.146], [9.284, 10.176, 13.646], [2.602, 8.445, 18.95], [9.843, 1.821, 17.148], [4.014, 1.132, 14.644], [8.903, 9.707, 12.013], [6.002, 1.514, 16.34], [2.236, 5.907, 15.152], [2.045, 6.975, 18.039], [4.033, 5.709, 14.677], [7.468, 7.096, 16.026], [5.322, 9.442, 14.521], [6.079, 3.267, 15.811]]}, "structure_after_r2SCAN": {"cell_angstrom": [10.5, 10.5, 28.0], "elements": "O Si O O O O Si O O O Si O O O Si O O Si O Si O Si O O O Si O Si Si O Si Si O O O O Si O O O O O Si O O O O O Si Si Si Si O O O O O O O O Si O O Si Si Si O O Si O Si O O Hf O Hf Hf Hf Hf O Hf O Hf Hf O O Hf O Hf O Hf O Hf O O Hf O O O Hf O Hf O O O O O O O O O O Hf O O O O O O O O O O O Hf Hf Hf O Hf O O Hf O O O O Hf O Hf O Hf O O O Sc Sc Al Al O O O O Al Al O O O O O O Al O O Al", "tags": "01010000100110100100010101110100001000111101111011010101101111101001001111221122122112121211222211111221222112212122211112221221111212111222212111111111111111111111", "positions_angstrom": [[2.121, 7.28, 5.036], [6.406, 8.585, 9.722], [10.264, 1.556, 7.771], [7.611, 5.183, 13.478], [2.691, 8.242, 7.526], [8.355, 8.876, 6.591], [4.831, 10.38, 5.92], [0.05, 10.174, 5.81], [6.85, 0.655, 12.656], [6.27, 8.581, 8.159], [0.687, 0.964, 6.547], [1.494, 9.033, 11.729], [1.602, 2.591, 9.557], [10.127, 7.461, 5.407], [1.052, 7.606, 11.212], [0.096, 8.623, 7.823], [5.405, 4.219, 6.186], [5.128, 5.967, 9.988], [1.073, 3.748, 7.376], [0.381, 2.865, 8.53], [3.674, 9.359, 5.341], [9.046, 2.562, 10.722], [3.021, 3.514, 5.513], [7.921, 8.092, 10.022], [0.8, 4.905, 5.052], [6.646, 6.174, 12.648], [7.548, 7.493, 12.447], [3.888, 0.949, 11.168], [0.868, 6.426, 5.62], [6.13, 5.498, 11.226], [1.425, 3.586, 5.801], [3.498, 0.993, 8.142], [4.831, 1.484, 5.446], [4.603, 10.494, 7.512], [6.187, 10.026, 10.354], [6.742, 6.724, 6.429], [9.913, 8.779, 6.361], [4.023, 2.496, 7.744], [3.381, 0.554, 9.686], [1.556, 4.109, 11.689], [5.525, 6.614, 13.754], [8.287, 3.418, 11.842], [6.857, 8.356, 6.673], [3.629, 4.882, 13.043], [1.841, 6.467, 12.131], [9.617, 3.404, 9.43], [3.647, 5.391, 10.374], [1.055, 6.288, 7.239], [2.824, 5.2, 11.729], [8.198, 3.694, 13.434], [1.317, 7.613, 8.129], [8.653, 8.165, 11.468], [0.813, 2.128, 5.398], [9.986, 7.227, 11.402], [2.126, 0.716, 7.29], [4.137, 10.252, 12.235], [2.664, 1.8, 11.828], [6.137, 9.443, 5.677], [7.932, 1.471, 10.3], [1.47, 7.308, 9.684], [4.176, 10.027, 13.851], [10.422, 2.002, 11.43], [2.655, 4.127, 17.059], [5.452, 5.758, 6.799], [6.632, 0.887, 11.094], [3.242, 7.932, 6.008], [4.287, 6.706, 6.192], [5.213, 7.577, 10.189], [4.372, 2.923, 6.201], [5.309, 5.519, 8.406], [1.419, 2.557, 11.163], [0.608, 0.53, 13.651], [8.161, 9.278, 14.7], [6.971, 0.474, 14.586], [2.992, 3.135, 20.848], [4.743, 4.55, 21.334], [9.463, 7.899, 15.58], [1.108, 0.189, 17.587], [4.742, 9.797, 21.347], [6.497, 5.662, 21.053], [8.376, 5.406, 17.462], [9.991, 3.132, 20.852], [1.242, 4.547, 21.334], [1.2, 5.631, 16.761], [4.724, 3.88, 15.256], [2.992, 0.41, 21.051], [10.166, 3.05, 18.67], [4.741, 8.423, 22.819], [10.558, 1.966, 15.063], [8.239, 3.174, 22.806], [3.215, 2.537, 15.542], [10.118, 4.268, 17.016], [9.993, 1.881, 22.436], [2.992, 8.384, 20.864], [4.739, 3.178, 22.804], [1.244, 9.795, 21.347], [8.21, 9.533, 19.189], [8.577, 4.278, 19.13], [1.163, 9.191, 19.192], [9.721, 8.296, 18.807], [5.266, 1.803, 10.983], [8.244, 4.547, 21.337], [1.242, 5.982, 22.864], [6.971, 4.284, 16.813], [4.743, 0.738, 22.864], [6.49, 3.137, 20.85], [6.49, 8.385, 20.864], [1.354, 1.665, 18.932], [6.063, 8.977, 16.872], [1.243, 0.737, 22.865], [1.245, 3.176, 22.804], [10.076, 6.822, 17.449], [2.993, 7.128, 22.443], [5.177, 10.072, 19.153], [8.248, 5.981, 22.867], [9.992, 0.404, 21.056], [6.495, 0.41, 21.053], [10.466, 6.16, 15.089], [1.778, 1.091, 15.952], [4.854, 6.569, 16.068], [1.215, 4.283, 19.185], [9.994, 5.66, 21.049], [9.991, 8.381, 20.862], [4.743, 5.983, 22.863], [4.817, 0.075, 17.331], [8.241, 9.795, 21.349], [6.493, 1.885, 22.434], [9.704, 3.644, 14.044], [2.942, 3.104, 18.799], [4.599, 7.488, 18.862], [1.621, 3.279, 14.598], [2.994, 1.886, 22.433], [7.929, 6.998, 18.739], [2.991, 5.662, 21.048], [7.129, 2.794, 14.282], [10.132, 9.306, 17.031], [6.453, 8.358, 18.792], [8.243, 0.736, 22.869], [9.994, 7.128, 22.443], [1.243, 8.423, 22.819], [6.494, 7.13, 22.445], [3.855, 1.874, 17.457], [8.238, 8.422, 22.82], [2.897, 9.188, 14.278], [4.154, 5.859, 17.787], [1.009, 5.064, 13.808], [6.08, 7.72, 15.399], [1.456, 9.497, 13.404], [3.025, 9.638, 17.592], [8.894, 1.042, 14.467], [4.448, 4.408, 19.148], [10.55, 8.657, 14.074], [9.482, 10.075, 13.582], [2.875, 8.284, 18.866], [10.054, 1.632, 17.106], [4.241, 0.996, 14.6], [9.024, 9.632, 11.958], [6.229, 1.401, 16.298], [2.438, 5.806, 15.122], [2.302, 6.814, 17.987], [4.208, 5.585, 14.624], [7.687, 6.976, 15.946], [5.533, 9.3, 14.424], [6.265, 3.149, 15.778]]}, "run_times": ["melt and quench of 2 cells with the learned potential PET-MAD, 64 runs (164 atoms): 2,439 to 7,395 s each on 4 vCPUs (AMD EPYC, Intel Xeon).", "r²SCAN relaxation, 128 runs (164 atoms): 96 to 941 s each on 16 vCPUs (AMD EPYC, Intel Xeon).", "HSE06 single point, 4 runs (164 atoms): 360 to 808 s each on 16 vCPUs (AMD EPYC, Intel Xeon)."]}